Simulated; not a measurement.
{"reaction": "MnCp(CO)2(CNMe) → MnCp(CO)2 + CNMe", "what": "Loss of CNMe from dicarbonyl(cyclopentadienyl)(methyl isocyanide)manganese as a neutral molecule, in the gas", "ligands": {"Cp": "cyclopentadienyl", "CO": "carbonyl", "CNMe": "methyl isocyanide"}, "about": "Each species is calculated as one uncharged molecule in vacuum, in its lowest form found, whatever its form in a real solid, liquid or vapour. Molecules are chosen to fill series, and some have never been made.", "series": ["Loss of L from MnCp(CO)2L as a neutral molecule, in the gas"], "method": {"program": "The DFT code, in Gaussian basis sets, with all electrons and scalar relativity (X2C).", "structures": "Shapes, conformers and spins were searched with the learned potential OrbMol-v2. The lowest few of each spin were then relaxed in PBE0-D3(BJ), which also gave the harmonic vibrations. That used x2c-TZVPPall on C and H, and the energies' basis on other atoms.", "energies": "Single points on those structures, each with a search for lower electronic states, in x2c-TZVPPall (quadruple zeta from K on) with added diffuse functions, and with no counterpoise correction. Open shells are unrestricted, and so is a singlet where that lowers it. Each species has the spin that is lowest in ωB97M-V, which is the main method. ωB97M(2) is a double hybrid. Its second-order term can fail badly for a partly filled d shell, above all in the first row.", "CCSD(T)": "On restricted Hartree–Fock orbitals, in x2c-TZVPPall, plus MP2's change on going to x2c-QZVPPall with added diffuse functions. Hf to Hg instead have cc-pwCVTZ-PP and cc-pwCVQZ-PP, with core potentials. The valence is correlated, with any shells just under it, and the rest is frozen. It isn't extrapolated to a complete basis.", "thermal_terms": "An ideal gas at 1 bar, of rigid rotors with PBE0-D3(BJ)'s unscaled harmonic vibrations. The entropy of modes under about 100 cm⁻¹ is damped by Grimme's formula. Only one conformer counts, so entropies and free energies of floppy molecules are rough. All the methods share these terms, and the spin–orbit shift.", "charges_and_bond_orders": "Intrinsic charges and spin populations come from the DFT code's own form of intrinsic atomic orbitals, and bond orders are Wiberg–Mayer indices in similar orbitals.", "spin_orbit_coupling": "Only degenerate radicals' first-order lowering is counted, from their PBE0 orbitals, or for a free atom from the DFT code's built-in PBE atom."}, "check_against_measurements": "On 25 measured binding enthalpies of neutral ligands (mostly CO on transition metals, and amines and ethers on group 13), ωB97M-V is off by a mean of 13 kJ/mol (12%), and misses the marks that were set beforehand. Its changes between like molecules are 52% off, and 23 of the 27 clear ones have the right sign. The other methods' mean errors are PBE0-D3(BJ) 14% (a miss), r²SCAN-D4 17% (a miss), ωB97M(2) 27% (a miss), CCSD(T) 9.9% on 18. CCSD(T)'s leaves out 2 cases with a free Cu atom or opposed spins, withheld by a rule made after this check showed that such values can be far off.", "check_of_the_search": "Of 139 random reactions that were searched again, with 2.5 times the effort and other random starts, 0 of 263 species and 2 of 32 saddles came out over 4 kJ/mol lower. The largest fall in a barrier was 41 kJ/mol (13%). The reaction enthalpies moved by a mean of 0.1 kJ/mol (0.04%). That leaves out 1 whose repeat hadn't ended.", "doubts": ["Some of these results are doubtful; see the notes after them."], "products_less_reactants": {"enthalpy_at_298_K_kJ_per_mol": {"ωB97M-V": 175.3, "PBE0-D3(BJ)": 194.4, "r²SCAN-D4": 227.7, "ωB97M(2)": 307.4, "CCSD(T)": 227.5}, "agreement": "The 5 values agree on its sign. They span 132 kJ/mol, or 75% of ωB97M-V's.", "its_parts_kJ_per_mol": {"ωB97M-V electronic energy": 186.1, "spin–orbit shift": 0.0, "PBE0-D3(BJ) zero-point energy": -12.3, "heating to 298 K": 1.6}, "PBE0-D3(BJ)_entropy_at_298_K_J_per_mol_K": 173, "ωB97M-V_Gibbs_energy_at_1_bar_kJ_per_mol": {"298 K": 124, "500 K": 86, "700 K": 49}, "D3(BJ)_dispersion's_part_of_PBE0's_value_kJ_per_mol": 14.1}, "the_broken_bond_in_PBE0-D3(BJ)": {"ligand": "CNMe", "distances_Å": {"Mn–C": 1.827}, "bond_order": 0.85, "relaxed_force_constant_N_per_m": 278, "ligand's_intrinsic_charge_e": 0.03, "ligand's_Bader_charge_e": -0.08, "electronic_energy_to_part_the_unrelaxed_fragments_kJ_per_mol": 243, "their_relaxation_afterwards_kJ_per_mol": {"the rest": -38, "the ligand": 0}}, "ceilings_on_the_rate": {"method": "A rough ceiling, as no path was searched: the equilibrium constant, times the rate at which the two products would rejoin if every collision of hard spheres 5 Å across did so, and at most kT/h. A barrier to rejoining, a change of spin or the need to line up makes the real rate lower, perhaps by powers of ten. It's the forward rate alone, in the high-pressure limit, so a small molecule at a reactor's pressure can be far slower, and a surface far faster. The rates aren't checked against measurements, and an error of 10 kJ/mol changes one 8-fold at 300 °C. The methods share their entropies, whose error can be tenfold too, and isn't in the spread.", "200 °C": {"log10_of_the_rate_per_s": {"ωB97M-V": -0.2, "PBE0-D3(BJ)": -2.3, "r²SCAN-D4": -6.0, "ωB97M(2)": -14.8, "CCSD(T)": -6.0}, "spread_across_methods_in_powers_of_ten": 14.6, "in_ωB97M-V": {"set_by": "the products' parting", "ΔH_kJ_per_mol": 174, "log10_of_the_prefactor_of_exp(−ΔH/RT)_per_s": 19.0}}, "300 °C": {"log10_of_the_rate_per_s": {"ωB97M-V": 3.2, "PBE0-D3(BJ)": 1.5, "r²SCAN-D4": -1.6, "ωB97M(2)": -8.9, "CCSD(T)": -1.6}, "spread_across_methods_in_powers_of_ten": 12.0, "in_ωB97M-V": {"set_by": "the products' parting", "ΔH_kJ_per_mol": 173, "log10_of_the_prefactor_of_exp(−ΔH/RT)_per_s": 19.0}}, "400 °C": {"log10_of_the_rate_per_s": {"ωB97M-V": 5.6, "PBE0-D3(BJ)": 4.1, "r²SCAN-D4": 1.5, "ωB97M(2)": -4.7, "CCSD(T)": 1.5}, "spread_across_methods_in_powers_of_ten": 10.2, "in_ωB97M-V": {"set_by": "the products' parting", "ΔH_kJ_per_mol": 172, "log10_of_the_prefactor_of_exp(−ΔH/RT)_per_s": 18.9}}}, "species": [{"species": "MnCp(CO)2(CNMe)", "name": "dicarbonyl(cyclopentadienyl)(methyl isocyanide)manganese", "formula": "C9H8MnNO2", "spin": "singlet", "spins_tried": ["singlet", "triplet", "quintet"], "starts_relaxed": {"by the learned potential": 44, "by DFT, until clearly higher": 5}, "in_PBE0-D3(BJ)": {"bonds_to_the_centre": [{"ligand": "Cp", "count": 1, "binds": "by 5 of its 5 possible donor atoms", "distances_Å": {"Mn–C": [2.124, 2.129, 2.137, 2.138, 2.139]}, "sum_of_those_bonds'_orders": 1.23, "ligand's_intrinsic_charge_e": -0.33}, {"ligand": "CO", "count": 2, "distances_Å": {"Mn–C": 1.767}, "bond_order": 1.05, "relaxed_force_constant_N_per_m": 344, "ligand's_intrinsic_charge_e": -0.14}, {"ligand": "CNMe", "count": 1, "distances_Å": {"Mn–C": 1.827}, "bond_order": 0.85, "relaxed_force_constant_N_per_m": 278, "ligand's_intrinsic_charge_e": 0.03}], "angles_degrees": {"C–Mn–C": [91, 92], "C–Mn–Cp": [124]}, "centre's_charge_e": {"intrinsic": 0.57, "Bader": 0.95}, "dipole_moment_D": 4.39, "highest_filled_level_eV": -5.95, "orbital_gap_eV": 5.56, "zero_point_energy_kJ_per_mol": 397.1, "entropy_at_298_K_J_per_mol_K": 484, "strongest_harmonic_infrared_bands_[cm⁻¹,km/mol]": [[666, 84], [699, 87], [2031, 1064], [2073, 989], [2253, 1225]], "atoms_Å": "Mn 0.000 0.000 0.000; C -0.736 -0.918 1.785; C 0.271 -1.736 1.216; C 1.470 -0.974 1.185; C 1.202 0.299 1.731; C -0.171 0.335 2.106; H -1.767 -1.197 1.930; H 0.151 -2.751 0.873; H 2.421 -1.308 0.800; H 1.912 1.104 1.842; H -0.687 1.170 2.552; C 0.011 1.709 -0.447; O 0.030 2.828 -0.705; C 0.838 -0.467 -1.484; O 1.401 -0.789 -2.432; C -1.625 -0.256 -0.794; N -2.670 -0.432 -1.289; C -3.893 -0.632 -1.947; H -3.729 -1.123 -2.908; H -4.390 0.324 -2.121; H -4.548 -1.260 -1.342"}}, {"species": "MnCp(CO)2", "name": "dicarbonyl(cyclopentadienyl)manganese", "formula": "C7H5MnO2", "spin": "triplet", "⟨S²⟩_in_ωB97M-V": 2.038, "spins_tried": ["singlet", "triplet", "quintet"], "electronic_energies_of_other_low_spins_over_this_one_kJ_per_mol": {"broken-symmetry singlet (a mixture of spins, with ⟨S²⟩ = 0.27 in ωB97M-V)": {"ωB97M-V": 22.6, "PBE0-D3(BJ)": 28.7, "r²SCAN-D4": 14.8, "ωB97M(2)": -17.4}}, "starts_relaxed": {"by the learned potential": 78, "by DFT, until clearly higher": 3}, "in_PBE0-D3(BJ)": {"bonds_to_the_centre": [{"ligand": "Cp", "count": 1, "binds": "by 5 of its 5 possible donor atoms", "distances_Å": {"Mn–C": [2.129, 2.13, 2.175, 2.175, 2.177]}, "sum_of_those_bonds'_orders": 1.15, "ligand's_intrinsic_charge_e": -0.43}, {"ligand": "CO", "count": 1, "distances_Å": {"Mn–C": 1.814}, "bond_order": 0.99, "relaxed_force_constant_N_per_m": 247, "ligand's_intrinsic_charge_e": -0.15}, {"ligand": "CO", "count": 1, "distances_Å": {"Mn–C": 1.826}, "bond_order": 0.97, "relaxed_force_constant_N_per_m": 238, "ligand's_intrinsic_charge_e": -0.15}], "angles_degrees": {"C–Mn–C": [102], "C–Mn–Cp": [128, 129]}, "centre's_charge_e": {"intrinsic": 0.73, "Bader": 0.96}, "centre's_intrinsic_spin_population": 1.99, "dipole_moment_D": 2.12, "highest_filled_level_eV": -5.94, "orbital_gap_eV": 3.37, "zero_point_energy_kJ_per_mol": 265.8, "entropy_at_298_K_J_per_mol_K": 411, "strongest_harmonic_infrared_bands_[cm⁻¹,km/mol]": [[560, 95], [634, 60], [828, 60], [2018, 1912], [2112, 825]], "atoms_Å": "Mn 0.000 0.000 0.000; C -0.687 -1.581 1.326; C 0.251 -2.077 0.394; C 1.490 -1.394 0.613; C 1.300 -0.486 1.677; C -0.050 -0.577 2.096; H -1.722 -1.875 1.408; H 0.080 -2.856 -0.333; H 2.410 -1.571 0.079; H 2.036 0.197 2.072; H -0.509 0.004 2.881; C 0.334 -0.009 -1.783; O 0.580 -0.080 -2.898; C -0.917 1.564 0.215; O -1.496 2.531 0.409"}}, {"species": "CNMe", "name": "methyl isocyanide", "formula": "C2H3N", "smiles": "[C-]#[N+]C", "spin": "singlet"}], "notes_on_the_results": {"doubts": ["ωB97M-V's reaction energy is 52 kJ/mol below CCSD(T)'s 238 (both electronic), so the main value is unsure.", "The reaction energy by ωB97M(2) lies 80 kJ/mol outside the range of ωB97M-V, PBE0-D3(BJ) and r²SCAN-D4. Either side may be wrong, as where one determinant describes a species badly.", "The methods disagree on the spin of MnCp(CO)2: the broken-symmetry singlet (a mixture of spins, with ⟨S²⟩ = 0.27 in ωB97M-V) is lower in ωB97M(2). Every value is for the triplet."]}, "run_times": ["search over shapes, conformers and spins, with the learned potential OrbMol-v2, 3 runs (6 to 21 atoms): 15 to 257 s each on 4 vCPUs (AMD EPYC).", "PBE0-D3(BJ) relaxations and vibrations, in the DFT code, 2 runs (15 to 21 atoms): 1,215 to 1,555 s each on 8 vCPUs (AMD EPYC).", "single points in four functionals, with PBE0's charges and bond orders, in the DFT code, 3 runs (15 to 21 atoms): 337 to 464 s each on 8 vCPUs (AMD EPYC).", "PBE0-D3(BJ) relaxations and vibrations, in the DFT code (6 atoms): 20 s on 4 vCPUs (AMD EPYC).", "single points in four functionals, with PBE0's charges and bond orders, in the DFT code (6 atoms): 32 s on 4 vCPUs (AMD EPYC).", "CCSD(T) in a triple-zeta basis, and MP2 in a quadruple-zeta one, in the DFT code, 2 runs (15 to 21 atoms): 39 to 142 s each on one H200.", "CCSD(T) in a triple-zeta basis, and MP2 in a quadruple-zeta one, in the DFT code (6 atoms): 10 s on 4 vCPUs (AMD EPYC).", "PBE0-D3(BJ) single points of the two unrelaxed fragments, in the DFT code (15 atoms): 36 s on 8 vCPUs (AMD EPYC)."]}